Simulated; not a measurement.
{"formula": "Gd3CoAl3Ge2", "space_group": "P-62m", "property": "magnetic ground state among collinear orders", "method": {"name": "r²SCAN", "program": "dft", "known_error": "On metals of V to Ni other than oxides and halides in our tests, it told rightly whether a magnet has a net moment or is an antiferromagnet in 82 of 96, made strong magnets' net moments 14% too large on average, and gave moments to 13 of 22 that have no magnetic order. Its competing phases and elements may have used one too. Put on one zero, their energies agreed within 0.13 meV per atom in nine of ten, but about one magnetic run in fifty ended in another state."}, "notes": ["The moments are spins alone, and a site's is that within a sphere whose radius is about 0.4 of its atom's shortest bond.", "r²SCAN can give a metal moments that are too large, or that the real one lacks, and can choose the wrong order."], "caution": "Some of these results are doubtful; see the notes after them.", "values": {"magnetic_order": "antiferromagnetic", "kind_of_order_is_decided_in_this_method": true, "net_moment_μB_per_formula_unit": 0.0, "site_moments_μB": {"Gd": [7.08, -7.08], "Co": [0.8, -0.8]}, "list_of_orders": [{"order": "the ground state's order (spins opposed in all of the Co–Co pairs at 4.19 Å, none at 6.97 Å, none of the Gd–Gd pairs at 3.68 Å and none at 4.85 Å)", "energy_meV_per_magnetic_atom": -7.6}, {"order": "spins opposed in all of the Co–Co pairs at 4.19 Å, 2/3 at 6.97 Å, 2/3 of the Gd–Gd pairs at 3.68 Å and none at 4.85 Å", "energy_meV_per_magnetic_atom": -5.0}, {"order": "spins opposed in 1/3 of the Gd–Gd pairs at 3.68 Å and 2/3 at 4.85 Å (no moment on Co)", "energy_meV_per_magnetic_atom": -3.1}, {"order": "parallel spins (0.1 μB on Co)", "energy_meV_per_magnetic_atom": 0}]}, "structure": {"cell": {"a": 6.959, "c": 4.207}, "sites": [["Gd", "3f", 0.4013, 0, 0], ["Co", "1a", 0, 0, 0], ["Al", "3g", 0.774, 0, 0.5], ["Ge", "2d", "1/3", "2/3", 0.5]], "relaxed_in": "r²SCAN", "starting_structure": "a calculated one from the Open Quantum Materials Database"}, "ground_state": {"method": "r²SCAN", "program": "dft", "energy_above_hull_meV_per_atom": 0}, "notes_on_the_results": {"notes": ["By their coarse meshes of k-points, the list's energies can be several meV off.", "Co spins are opposed in all of the Co–Co pairs at 4.21 Å. Gd spins are parallel out to 3.68 Å, and opposed in all of the Gd–Gd pairs at 4.21 Å and in none at 4.84 Å.", "This is the lowest state found from ten collinear starts. The list's distances and energies, per Gd or Co atom, are from rougher runs with fewer k-points, on the structure relaxed from parallel spins. With the two compared states relaxed and with the full k-points, this state lies 6.5 meV per Gd or Co atom below parallel spins. The list leaves out further states, from −1.5 up."]}}